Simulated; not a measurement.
{"formula": "As2TeSe2", "space_group": "R3m", "property": "effective masses", "method": {"name": "r²SCAN+rVV10 without spin–orbit coupling or phonons, as the bare bands' conductivity masses, averaged over each edge's carriers at 300 K", "program": "The DFT code and BoltzTraP2 26.3.1", "known_error": "In our tests against HSE06 with spin–orbit coupling, r²SCAN's mean masses were 8% off for the electrons of 12 semiconductors and 13% off for the holes of nine, which were mostly too light."}, "notes": ["A carrier's mass is the harmonic mean over directions.", "The distance to the next band is the least at one k-point, among the states within 0.1 eV of the edge.", "Spin–orbit coupling on its heavy atoms can change the masses markedly.", "Coordinates of k are in the reciprocal axes of the conventional cell.", "The remaining notes are on the crystal's structure and ground state.", "Without spin–orbit coupling, a narrow gap in r²SCAN+rVV10 of a compound of Sb, Te, Hg or Tl can be too wide as well as too narrow.", "With spin–orbit coupling a gap in r²SCAN+rVV10 is usually too narrow, so it needn't be nearer the real one than the gap without."], "structure": {"cell": {"a": 3.866, "c": 28.67}, "sites": [["As", "3a", 0, 0, 0], ["As", "3a", 0, 0, 0.214], ["Te", "3a", 0, 0, 0.3909], ["Se", "3a", 0, 0, 0.6059], ["Se", "3a", 0, 0, 0.8313]], "relaxed_in": "r²SCAN+rVV10", "starting_structure": "a calculated one from the Alexandria database"}, "values": {"electron_mass_mₑ": 0.15, "electron_masses_by_direction_mₑ": {"in the ab plane": 0.11, "along c": 0.41}, "electron_density_of_states_mass_mₑ": 0.57, "effective_density_of_conduction_states_at_300_K_per_cm3": 1.1e+19, "conduction_bottom_at": "near k = (0, 0.09, 1.06)", "distance_to_the_next_conduction_band_eV": 0.27, "hole_mass_mₑ": 0.35, "hole_masses_by_direction_mₑ": {"in the ab plane": 0.37, "along c": 0.32}, "hole_density_of_states_mass_mₑ": 1.6, "effective_density_of_valence_states_at_300_K_per_cm3": 4.9e+19, "valence_top_at": "near k = (0, 0.17, 1.45)", "distance_to_the_next_valence_band_eV": 0.26}, "ground_state": {"method": "r²SCAN+rVV10", "program": "dft", "energy_above_hull_meV_per_atom": 21, "magnetic_order": "none"}, "notes_on_the_results": {"notes": ["The conduction band comes within 0.02 eV of its bottom at Γ too."]}, "run_times": {"this_property": ["r²SCAN+rVV10 single point with band energies, 3 runs (5 atoms, 242 k-points): from 9 s (bands at 2 k-points) to 14 s (bands at 133 k-points) on 4 vCPUs (AMD EPYC), summing to 35 s.", "r²SCAN+rVV10 single point with band energies, 4 runs (5 atoms, 242 k-points): from 9 s to 11 s (both of those: bands at 320 k-points) on 16 vCPUs (AMD EPYC), summing to 40 s.", "BoltzTraP2, band interpolation and Boltzmann transport (5 atoms, 5 bands, 703 irreducible k-points): 45 s on 4 vCPUs (Intel Xeon).", "Together these used 16 vCPU-minutes."]}}